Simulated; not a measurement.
{"formula": "CaCoZnP", "space_group": "P4/nmm", "property": "magnetic ground state among collinear orders", "method": {"name": "r²SCAN", "program": "dft", "known_error": "On metals of V to Ni other than oxides and halides in our tests, it told rightly whether a magnet has a net moment or is an antiferromagnet in 82 of 96, made strong magnets' net moments 14% too large on average, and gave moments to 13 of 22 that have no magnetic order. Its competing phases and elements may have used any of our builds. Put on one zero, their energies agreed within 0.13 meV per atom in nine of ten, but about one magnetic run in fifty ended in another state."}, "notes": ["The moments are spins alone, and a site's is that within a sphere whose radius is about 0.4 of its atom's shortest bond.", "The polarisation is averaged over about 0.1 eV.", "Moments that are too large can reverse the polarisation's sign, as they do in iron.", "r²SCAN puts the magnetic metals Cr, Fe and Co too low in energy beside many of their compounds, so one that has been made can seem unstable, most of all where that element is among its competing phases.", "In our tests r²SCAN made most magnetic metals' net moments too large, a few by over half. A weak moment can be several times too large, and even a large one may not be real."], "caution": "Some of these results are doubtful; see the notes after them.", "values": {"magnetic_order": "ferromagnetic", "kind_of_order_is_decided_in_this_method": false, "net_moment_μB_per_formula_unit": 0.47, "magnetisation_T": 0.075, "site_moments_μB": {"Co": 0.51}, "spin_polarisation_at_fermi_level_percent": 33, "list_of_orders": [{"order": "parallel spins", "energy_meV_per_magnetic_atom": 0}, {"order": "spins opposed in none of the Co–Co pairs at 2.63 Å and all at 10.51 Å", "energy_meV_per_magnetic_atom": 0.9}, {"order": "spins opposed in half of the Co–Co pairs at 2.63 Å and half at 10.51 Å", "energy_meV_per_magnetic_atom": 17.1}, {"order": "spins opposed in half of the Co–Co pairs at 2.63 Å and none at 10.51 Å", "energy_meV_per_magnetic_atom": 19.8}]}, "structure": {"origin_choice": 2, "cell": {"a": 3.723, "c": 10.511}, "sites": [["Ca", "2c", 0.25, 0.25, 0.2403], ["Co", "2a", 0.75, 0.25, 0], ["Zn", "2b", 0.75, 0.25, 0.5], ["P", "2c", 0.25, 0.25, 0.8886]], "relaxed_in": "r²SCAN", "starting_structure": "a calculated one from the Alexandria database"}, "ground_state": {"method": "r²SCAN", "program": "dft", "energy_above_hull_meV_per_atom": 140}, "notes_on_the_results": {"notes": ["By their coarse meshes of k-points, the list's energies can be several meV off.", "The magnetic order is undecided, since the lowest states are too close to rank with confidence. One of them has opposed spins and no net moment, and the values are for another.", "This is the lowest state found from 12 collinear starts. The list's distances and energies, per Co, are from rougher runs with fewer k-points, on the structure relaxed from parallel spins. With the two compared states relaxed and with the full k-points, the best other state lies 1.2 meV per Co higher. The list leaves out further states, from +19.8 up."]}}